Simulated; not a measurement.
{"formula": "LaRu2RhB2", "space_group": "Cmmm", "property": "surface energy and work function", "of": {"face": "(0 1 0)", "termination": "half a plane of LaRh, with B at 1.66 Å beneath it as cut"}, "method": {"name": "r²SCAN on a slab", "program": "dft", "known_error": "In our r²SCAN tests, work functions were 0.2 eV too low on average and up to 0.7 (37 faces of 16 crystals), and five elements' mean surface energies within 21% of measurement; compounds' are untested."}, "notes": ["The surface stress is rough: in our test on one face of a metal, it went from 0.8 to 1.9 N/m with the mesh and the thickness.", "The cut leaves half of one plane on each side, and a face that ends in a whole plane can have very different values.", "The slab is bare and stoichiometric. A learned potential (PET-OMat) chose its cut and starting positions, from which r²SCAN relaxed it. A reconstruction may have been missed, and no other thickness was tried."], "values": {"surface_energy_J_per_m2": 1.91, "work_function_eV": 2.64, "tensile_surface_stress_averaged_over_directions_N_per_m": 1.6, "outer_atoms_move_out_from_slab_middle_A": {"La": -0.39, "Rh": -0.2}}, "structure": {"cell": {"a": 5.639, "b": 9.587, "c": 3.008}, "sites": [["La", "2a", 0, 0, 0], ["Ru", "4f", 0.25, 0.25, 0.5], ["Rh", "2c", 0.5, 0, 0.5], ["B", "4i", 0, 0.3269, 0]], "relaxed_in": "r²SCAN", "starting_structure": "a guess, made by putting other elements into another crystal's structure, and relaxing or resizing it with learned potentials", "slab": {"atoms": 36, "thickness_A": 14.4, "surface_cell": {"a": 5.64, "b": 6.02, "gamma": 90.0}}}, "ground_state": {"method": "r²SCAN", "program": "dft", "energy_above_hull_meV_per_atom": 28, "magnetic_order": "none"}, "notes_on_the_results": {"notes": ["The cut breaks 23.6 La–Ru (3.16 Å), 17.7 La–B (3.13 to 3.27 Å), 11.8 La–Rh (3.20 Å), 11.8 Rh–B (2.24 Å), 11.8 Ru–Rh (2.78 Å), 5.9 La–La (3.01 Å) and 5.9 Rh–Rh (3.01 Å) bonds per nm², for the two new faces together.", "Another cut of this face gives 2.06 J/m², as the mean of its two sides."]}, "run_times": {"this_property": ["The learned potential PET-OMat, first guess at the structure, which DFT may not use (6 atoms): 8 s on 4 vCPUs (AMD EPYC).", "The learned potential PET-OMat, screening and relaxations of candidate slabs, 3 runs (at most 112 atoms): from 56 s (1 face) to 2.8 min (12 faces) on 16 vCPUs (AMD EPYC), summing to 4.7 min.", "r²SCAN relaxation in a fixed cell, 6 runs (cell with vacuum, 6 steps): from 22 s (18 atoms, 84 k-points) to 93 s (60 atoms, 28 k-points) on 16 vCPUs (AMD EPYC), summing to 5.0 min.", "r²SCAN single point, 11 runs: from 13 s (6 atoms, 2,520 k-points) to 90 s (60 atoms, 60 k-points, cell with vacuum) on 16 vCPUs, summing to 6.3 min.", "r²SCAN single point (6 atoms, 2,200 k-points): 34 s on 4 vCPUs (Intel Xeon).", "Together these used 4.3 vCPU-hours.", "These runs were for 6 cuts of its faces together."]}}